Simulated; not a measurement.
{"film": "NiAl", "face": "NiAl(110)", "precursor": "Ni(tmeda)Cl2", "co_reactants": ["Al(CH3CH(CH2)CH3)3"], "abbreviations": {"CH3CH(CH2)CH3": "isobutyl, C4H9", "tmeda": "tetramethylethylenediamine, C6H16N2"}, "about": "A calculated cycle of thermal atomic layer deposition (ALD), in growth on one face of the film itself, so it says nothing of nucleation on another material. Its values are calculated, and use a measurement only where they say so. The precursor and the process may never have been tried, and volatility wasn't calculated. * marks an adsorbed species, (g) a gas and (s) a solid. Formulas show which atoms are joined, and no multiple bonds.", "caveat": "In rev-vdW-DF2's tests of this slab with Cl, CO and an adatom, a finer k-mesh than the energies' moved an energy of adsorption by up to 0.02 eV (1.2%), a wider cell (where the site was the same) by 0.01 eV (1.1%), and more held layers by 0.04 eV (2.9%), where the percentages are of those energies' mean size.", "series": ["Thermal ALD on NiAl(110) with Al(CH3CH(CH2)CH3)3, in which the metal's precursor changes", "Thermal ALD on NiAl(110) from Ni(tmeda)Cl2, in which the co-reactant changes", "Thermal ALD from Ni(tmeda)Cl2 and Al(CH3CH(CH2)CH3)3, in which the film or its face changes"], "conditions": "Ni(tmeda)Cl2 at 10 Pa for 2 s, then Al(CH3CH(CH2)CH3)3 at 100 Pa for 10 s, each followed by 5 s in vacuum.", "method": {"slab": "The slab was cut from the crystal at rev-vdW-DF2's lattice (a = 2.881 Å), and is 6.2 Å thick, with its lowest 50% of atoms held and Al and Ni outermost. In rev-vdW-DF2 it had the lowest surface energy of 8 endings of 5 low-index faces that aren't polar, each in its smallest cell, at chemical potentials midway between those of the film's equilibria with its two neighbouring solids.", "dft": "Plane-wave PAW DFT in our DFT code. Each adsorbed fragment and each step was calculated alone on a slab about 11 to 14 Å wide. Learned potentials proposed poses and paths, and rev-vdW-DF2 gave the structures and the adsorbates' harmonic vibrations. r²SCAN+rVV10, optB88-vdW and RPBE are single points on those. optB88-vdW is close kin to rev-vdW-DF2, so their agreement shows little. RPBE has no dispersion, and can leave a molecule unbound on those structures, which acts as a false barrier to its landing, so its kinetics means little for bulky precursors.", "network": "The steps were listed by rule: the loss of each ligand, the scissions of small fragments, chosen transfers of H and of ligands, and the ways to volatile products. A step outside that list may be faster. A metal complex or silane that any of our cycles doses is taken only in the pose in which it lands, even where a step makes it on the face. Some have a form that is lower by 0.2 to about 2 eV, so such a step can be far too slow. A larger ligand breaks down only by the one or two routes that a rough search with the learned potential PET-MAD found easiest, and takes H in one order. That choice matters: for one Ru precursor, adding other cycles' carbon fragments cut the growth 7 to 600 times, and the precursor's own deposition thousands of times. The co-reactant by itself runs on all this cycle's steps, which depend on the precursor's ligands, so its own deposit, and whether growth counts as self-limited, can differ greatly between cycles on one face.", "rates": "Harmonic transition-state theory, on the adsorbates' own modes less a saddle's lowest, with those under 50 cm⁻¹ raised to that, and ideal gases with their full entropy. There's no tunnelling, and equivalent paths count once. Diffusion and a molecule's landing in its adsorbed state are assumed to have no barrier. An atom joins or leaves a solid, with no barrier, as a bare adatom. On a flat face a lone one usually lies well above the solid, so the last ligand may leave more easily at a real step or island. A metal atom can also do so with one of the face's O, as at a kink, and in a further run with one halogen. Either can give etching, which may or may not be real. Where DFT's layers of a compound film's own elements, or of Al or Zn, gather into islands, atoms also pass straight between those and the solids, which can speed etching as well as growth, though a step's values are a lone adatom's. Other atoms first have to leave theirs.", "simulation": "Our own mean-field rate equations, with 15 sites a nm² and nothing fitted to measurements, ran from the clean face for up to 100 cycles. Residues can go on building up for thousands, so even a growth that isn't marked as still changing may later fall, or stop. By-products never return, one with a metal, Si or B but no C or H leaves no faster than its vapour pressure in that functional allows (where it isn't also a reactant, and the calculated solids and 100 Pa of O2 can make it up; RPBE's is often many powers of ten above the others', and can give false etching), and the face keeps its structure. In a cycle, residues stay on top and block the face, and a solid that their chemical potentials favour is only noted. The precursor was also run by itself, on the steps that all its cycles on this face share, and once more with its metal's carbides, nitrides, oxides and phosphides free to grow and one atomic layer of the film within reach. Any carbon of its own can also become graphite, with no barrier, in a third such run, and in no other. In those three its own O, and its N except on a nitride, are crowded as its other fragments are. No other solid has a surface of its own, so the model can miss the growth of an oxide that ends a real window. The cycles ended sooner only where they repeated exactly, or were very slow to integrate. Any others are marked as still changing if their deposit varied by over 5% plus 0.005 atoms a nm² in the last 30, unless they swing. A swing's mean can depend on the time steps. The metal and each calculated compound of the film's two elements can grow, with no barrier to nucleation or to mixing, though a bare metal atom reaches a compound only through its pure solid, and one atomic layer of the earlier film can react in each cycle, or in the whole of a reactant's run by itself. Many windows rest on that depth. Bare foreign adatoms that are under 1e-20 a site name no solid, unless the face also holds islands of them, or bare carbon chains.", "crowding": "A fragment's binding weakens as in DFT's layers of it, or of one with the same two or more atoms other than H, and steeply beyond the densest, which a small cell can make too sharp for a large ligand. Any other, and NH3, is raised by the layer's spreading pressure times its van der Waals footprint, and if it's volatile by at most its binding. Any attraction in DFT's layers is left out, unless single atoms gather into islands. A gas with a calculated vapour pressure counts as volatile above 1e-4 Pa, a sharp switch that can itself start or stop the growth. Only this cycle's own layers lend their curves, so another cycle on this face may crowd the same fragment differently. A molecule that may lie on top of the layer takes almost no room, so one that evaporates slowly can pile up past a layer. A metal complex's saddle is raised as its reactants are, and any other by the mean of its two sides. There are no hydrogen bonds between unlike species, so NH3 and H2O are hindered too much. In 5678 of our rev-vdW-DF2 calculations of a fragment or a saddle in a layer of another, made after this rule was chosen, the mean rise was 0.52 eV, and 0.80 eV by this rule, whose mean error was 0.50 eV (77% of the rises' mean size). 40% of those layers were of O, CO, Cl or F, and 75% on pure metals. A full layer can jam, since a step's products need their whole size in it, which can give a false lack of growth. Growth can be very sensitive to those sizes: making one residue 7% smaller cut one cycle's a hundredfold, and giving fragments that differ only in H their own sizes, in place of one, moved some onsets by over 200 K, in several functionals alike. The model also assumes that H crowds only H, that bare metal atoms crowd only each other, that a co-reactant's own O, N, halogen, Si, B, Al or Zn species crowd only each other (but for O beside a halide or oxide precursor), and that all the rest crowd each other. In DFT's layers those groups do crowd each other. The assumption stands in for a real layer's defects and for reactions on top of it, so the groups' amounts can add up to more than a real face holds. One further run has a single group. Where a layer was calculated in two cells, and its lone fragment binds more strongly in the wider one than in the narrower, that gain is left out, as is any smaller repulsion."}, "checks_against_measurements": ["This model missed our pass mark against published processes (70% of each outcome right, and temperatures within 50 K, better than guessing their median and 75% in order). So did an earlier version, whose cases guided its changes. It ran at its own doses, on flat faces, and is fitted to no case, but wasn't built blind to any. Growth counted, self-limited or not, at any temperature that the paper tried, unless one foreign solid stayed favoured. The figures are rev-vdW-DF2's. Its new cases are too few for a pass. Of 6 processes that grew the metal, it grew it in 3, but all of those are just old cases with one more dose. In 6 that grew an oxide or a nitride, it grew no metal, but nothing else either. For 7 precursors, its temperatures of decomposition were a mean 219 K from the published ones (42% of the absolute temperature; +162 K with its sign), or 120 K (23%; +40 K) if their carbon can become graphite, against 85 K for guessing their median. Many of the published ones are only upper bounds, and one is disputed. On the old cases, which are no test of the changes, it grew the metal in 19 of the 24 that did (RPBE in 4, and rev-vdW-DF2 in 2 if every adsorbate crowds every other), and wrongly in 3 of the 11 that didn't. It was off by 78 K (16%; +58 K) in 18 lowest reported temperatures of growth, against 47 K for guessing, and by 267 K (50%; +255 K) in 8 of decomposition, or 126 K (24%; +37 K) with graphite, against 86 K. Temperatures outside 50 to 650 °C count as those ends, and without graphite 9 of the 15 precursors didn't decompose below 650 °C. Most of the processes that grew the metal burn the ligands of Ru, Rh or Ir, and none confirms the model's growth from a chloride, or of a silicide or an aluminide.", "Against the tabulated enthalpies of 26 whole reactions of 12 precursors (halides, carbonyls and RuO₄), for each molecule of precursor, the mean absolute error was 1.57 eV (47% of the mean size) in rev-vdW-DF2, 1.59 (47%) in r²SCAN+rVV10, 1.94 (57%) in optB88-vdW and 1.76 (52%) in RPBE. Every one was too far uphill in every method, so the methods' spread doesn't show this error. VASP repeated three of them in all but RPBE, and was a further 0.05 to 0.36 eV uphill (2% to 13% of the error). In rev-vdW-DF2, 93 differences between them of over 0.3 eV (5.1 on average) were 15% off, and 95% had the right sign. So rev-vdW-DF2 missed our pass mark (0.5 eV and 15%). For 3 that burn two precursors' ligands, the mean absolute error was 5.53 eV (8.9% of the mean size) in rev-vdW-DF2, 4.46 (7.1%) in r²SCAN+rVV10, 5.67 (9.1%) in optB88-vdW and 4.88 (7.8%) in RPBE. So rev-vdW-DF2 missed our pass mark (the same).", "Against 15 barriers of small molecules on Ru, Rh, Ir and NiAl, derived from measurements (three are those of functionals that match molecular beams, one of them RPBE), the mean absolute error was 0.41 eV (46% of the mean size) in rev-vdW-DF2, 0.50 (55%) in r²SCAN+rVV10, 0.35 (39%) in optB88-vdW and 0.16 (18%) in RPBE. On average rev-vdW-DF2 put the 7 from the gas 0.56 eV (77%) too low, the 5 splittings on the surface 0.29 eV (31%) too low and the 3 recombinations 0.28 eV (22%) too high. In rev-vdW-DF2, 29 differences between them of over 0.2 eV (0.87 on average) were 58% off, and 86% had the right sign. So rev-vdW-DF2 missed our pass mark (0.2 eV and 25%, with differences under 50% off and 85% right in sign). RPBE met it. Trends between faces are barely tested. No measured case had a halogen, a precursor or a large ligand, or was on Mo or a silicide.", "Against 9 binding energies of H, O and small molecules on Ru, Rh and Ir, derived from measurements, the mean absolute error was 0.33 eV (29% of the mean size) in rev-vdW-DF2, 0.49 (43%) in r²SCAN+rVV10, 0.33 (29%) in optB88-vdW and 0.29 (25%) in RPBE. In rev-vdW-DF2, all of them were too strong. RPBE's error is mostly that of NH₃ and two alkanes, which it binds too weakly or not at all. In rev-vdW-DF2, 7 differences between them of over 0.2 eV (0.61 on average) were 25% off, and 100% had the right sign. So rev-vdW-DF2 missed our pass mark (0.2 eV and 25%, with differences under 50% off and 85% right in sign). Trends between faces are barely tested. No measured case had a halogen, a precursor or a large ligand, or was on Mo or a compound."], "this_network": {"fragments": 118, "steps": {"with a saddle": 160, "with no saddle on their lowest proposed path": 2, "with an estimated top": 6, "dropped, since a fragment of theirs falls apart by itself": 1, "left out for want of a value": 1}, "layers": 17, "left_out": ["Ni(tmeda)Cl2* + H* → Ni(tmeda)Cl* + HCl*"]}, "how_steps_are_given": "Each functional's list is the reaction energy and the barrier (electronic, in eV), and log10 of the rate constant per second at 200, 300 and 400 °C. All are for the bare face, and count from reactants that lie apart, so crowding changes them. A rate is the constant times each reactant's coverage, and a landing's is for one site at its dose's pressure. The bonds and the prefactor are rev-vdW-DF2's, and the prefactor goes with the electronic barrier at 300 °C. The lists of fastest steps rank only scissions, chosen transfers and desorption, and not additions or most other reverse steps, which may be faster.", "cycle": {"simulation": "rev-vdW-DF2's at 400 °C", "outcome": "the cycles deposit an excess of the co-reactant's metal, off the film's composition, with solid AlN favoured; the co-reactant by itself, from the clean face, goes on depositing its own metal", "its last cycle's balance for each Ni atom, to two figures, without traces but with side reactions, which an endless supply of gas can make huge": "1100 Al(CH3CH(CH2)CH3)3(g) + Ni(tmeda)Cl2(g) → 0.07 Ni2Al3(s) + 0.02 Ni3Al4(s) + 0.8 NiAl3(s) + 1100 Al(s) + 0.77 Al(CH3CH(CH2)CH3)2Cl(g) + 1.2 AlCl(g) + 0.2 CH3CH(CH3)CH3(g) + 2900 CH3C(CH2)CH3(g) + 440 CH3CCH(g) + 160 C2H2(g) + 1.9 HCN(g) + 2200 H2(g)", "route": "One closed route along that cycle's net flows, for one unit of NiAl3. Others run beside it, so its net reaction needn't be the balance.", "net": {"reaction": "5 Al(CH3CH(CH2)CH3)3(g) + Ni(tmeda)Cl2(g) → NiAl3(s) + 2 AlCl(g) + 11 CH3C(CH2)CH3(g) + 6 CH3CCH(g) + C2H2(g) + 2 HCN(g) + 35/2 H2(g)", "electronic energy, and free energy at 200, 300 and 400 °C with each gas at 1 bar, in eV": {"rev-vdW-DF2": [31.15, 2.64, -2.27, -7.19], "r²SCAN+rVV10": [35.65, 7.14, 2.24, -2.69], "optB88-vdW": [31.1, 2.59, -2.31, -7.24], "RPBE": [25.18, -3.33, -8.24, -13.17]}, "agreement": "The functionals disagree on the sign at 300 °C, where they differ by up to 10.48 eV, or 278% of its mean size.", "by_other_methods": {"about": "Enthalpy at 298 K, partly from measurement. The gases and the solid's free atoms are in each method, in Gaussians, with rev-vdW-DF2's vibrations. The atoms condense by their elements' measured enthalpies of sublimation (CRC Handbook, 2000), and a compound forms from its elements in rev-vdW-DF2. It has no spin–orbit coupling, whose lowering of a heavy atom would put deposition further downhill. No rate or simulation uses it. Against the tabulated enthalpies of 12 reductions of gaseous halides and oxides by H₂, the mean absolute error was 0.46 eV (20% of the mean size) in ωB97M-V, 0.55 (23%) in ωB97M(2) and 0.35 (15%) in CCSD(T). So ωB97M-V missed our pass mark (0.5 eV and 15%). On the 26 reactions by which the slabs' methods were checked, the mean absolute error was 0.72 eV (21% of the mean size) in ωB97M-V, 0.85 (25%) in ωB97M(2) and 0.32 (9.4%) in CCSD(T). On the 3 that burn ligands, the mean absolute error was 1.68 eV (2.7% of the mean size) in ωB97M-V, 1.68 (2.7%) in ωB97M(2) and 0.32 (2.1%) in CCSD(T) (on the 1 that gave a value). No scored case had Rh or Ir. The double hybrid ωB97M(2) can break down on Ni and Co complexes: it gives 4.0 eV for Ni(CO)4 → Ni + 4 CO, over twice CCSD(T)'s 1.9. No scored case had Co.", "enthalpy_at_25_°C_eV": {"CCSD(T)": 27.8, "ωB97M-V": 29.09, "ωB97M(2)": 28.92}}}, "doses": [{"dose": "Ni(tmeda)Cl2", "sum": "Ni(tmeda)Cl2(g) + 2 Al(CH3CH(CH2)CH3)* + 3 Al* + 2 C2* → NiAl3(s) + 2 AlCl(g) + 2 CH3C(CH2)CH3(g) + NCHCHN* + C2H2(g) + 2 CHCC* + 6 H2(g)", "steps": [{"step": "Ni(tmeda)Cl2(g) → Ni(tmeda)Cl2*", "rev-vdW-DF2": [-1.61, 0.0, 3.7, 3.7, 3.6], "r²SCAN+rVV10": [-1.44, 0.0, 3.7, 3.7, 3.6], "optB88-vdW": [-1.77, 0.0, 3.7, 3.7, 3.6], "RPBE": [-0.08, 0.0, 0.3, 0.3, 0.4]}, {"step": "Ni(tmeda)Cl2* → Ni(tmeda)Cl* + Cl*", "note": "In DFT further bonds parted beyond its top.", "rev-vdW-DF2": [-0.97, 10.5, 10.9, 11.2], "r²SCAN+rVV10": [-0.7, 0.26, 10.1, 10.6, 10.9], "optB88-vdW": [-0.89, 0.25, 10.2, 10.7, 11.0], "RPBE": [-0.56, 0.37, 8.9, 9.6, 10.1], "bonds_at_the_saddle": "Ni–Cl 2.87 Å", "log10_prefactor": 12.9}, {"step": "Ni(tmeda)Cl* → Ni(tmeda)* + Cl*", "note": "Its lowest proposed path had no saddle. Any further barrier is the height of a pose on that path over the lowest one.", "rev-vdW-DF2": [0.12, 0.16, 11.1, 11.4, 11.6], "r²SCAN+rVV10": [0.08, 0.16, 11.0, 11.3, 11.5], "optB88-vdW": [0.15, 0.17, 11.0, 11.3, 11.5], "RPBE": [0.0, 0.13, 11.4, 11.7, 11.8], "log10_prefactor": 12.8}, {"step": "Ni(tmeda)* → Ni(CH3N(CH2)CH2CH2N(CH3)CH3)* + H*", "rev-vdW-DF2": [0.43, 0.95, 4.7, 6.2, 7.2], "r²SCAN+rVV10": [0.37, 0.96, 4.6, 6.1, 7.1], "optB88-vdW": [0.46, 1.05, 3.6, 5.3, 6.5], "RPBE": [0.69, 1.02, 3.9, 5.5, 6.7], "bonds_at_the_saddle": "C–H 1.53 Å", "log10_prefactor": 14.5}, {"step": "Ni(CH3N(CH2)CH2CH2N(CH3)CH3)* → Ni* + CH3N(CH2)CH2CH2N(CH3)CH3*", "note": "Its top is the highest of several saddles.", "rev-vdW-DF2": [0.52, 0.85, 4.0, 5.5, 6.6], "r²SCAN+rVV10": [0.63, 0.94, 2.9, 4.6, 5.8], "optB88-vdW": [0.56, 0.89, 3.5, 5.1, 6.2], "RPBE": [0.77, 1.12, 1.1, 3.1, 4.5], "bonds_at_the_saddle": "Ni–N 2.62 Å", "log10_prefactor": 12.9}, {"step": "CH3N(CH2)CH2CH2N(CH3)CH3* → CH3N(CH)CH2CH2N(CH3)CH3* + H*", "rev-vdW-DF2": [0.18, 0.7, 7.1, 8.1, 8.8], "r²SCAN+rVV10": [0.08, 0.67, 7.3, 8.3, 9.0], "optB88-vdW": [0.22, 0.74, 6.6, 7.7, 8.5], "RPBE": [0.36, 0.88, 5.1, 6.5, 7.5], "bonds_at_the_saddle": "C–H 1.77 Å", "log10_prefactor": 14.2}, {"step": "CH3N(CH)CH2CH2N(CH3)CH3* → CH3N(C)CH2CH2N(CH3)CH3* + H*", "rev-vdW-DF2": [-0.06, 0.76, 6.9, 8.2, 9.1], "r²SCAN+rVV10": [-0.17, 0.72, 7.3, 8.5, 9.4], "optB88-vdW": [0.05, 0.88, 5.7, 7.1, 8.2], "RPBE": [-0.25, 0.54, 9.2, 10.1, 10.7], "bonds_at_the_saddle": "C–H 1.47 Å", "log10_prefactor": 14.8}, {"step": "CH3N(C)CH2CH2N(CH3)CH3* → CH3N(C)CH2CH2N(CH2)CH3* + H*", "rev-vdW-DF2": [0.54, 1.41, -0.8, 1.5, 3.2], "r²SCAN+rVV10": [0.4, 1.36, -0.3, 2.0, 3.6], "optB88-vdW": [0.65, 1.54, -2.1, 0.5, 2.3], "RPBE": [0.76, 1.69, -3.7, -0.9, 1.2], "bonds_at_the_saddle": "C–H 1.52 Å", "log10_prefactor": 14.0}, {"step": "CH3N(C)CH2CH2N(CH2)CH3* → CH3N(C)CH2CH2N(CH)CH3* + H*", "rev-vdW-DF2": [0.16, 0.75, 6.0, 7.2, 8.0], "r²SCAN+rVV10": [0.03, 0.71, 6.3, 7.5, 8.2], "optB88-vdW": [0.21, 0.79, 5.5, 6.8, 7.7], "RPBE": [0.31, 0.9, 4.3, 5.8, 6.8], "bonds_at_the_saddle": "C–H 1.75 Å", "log10_prefactor": 13.7}, {"step": "CH3N(C)CH2CH2N(CH)CH3* → CH3N(C)CH2CH2NCH3* + CH*", "rev-vdW-DF2": [-0.08, 0.72, 6.4, 7.6, 8.5], "r²SCAN+rVV10": [-0.14, 0.75, 6.1, 7.4, 8.3], "optB88-vdW": [-0.1, 0.72, 6.3, 7.6, 8.5], "RPBE": [-0.05, 0.63, 7.4, 8.4, 9.2], "bonds_at_the_saddle": "N–C 2.14 Å", "log10_prefactor": 13.9}, {"step": "CH3N(C)CH2CH2NCH3* → CH3N(C)CH2CH2NCH2* + H*", "rev-vdW-DF2": [0.03, 0.84, 5.0, 6.3, 7.3], "r²SCAN+rVV10": [-0.13, 0.76, 5.9, 7.1, 7.9], "optB88-vdW": [0.12, 0.95, 3.8, 5.4, 6.4], "RPBE": [0.17, 0.95, 3.8, 5.3, 6.4], "bonds_at_the_saddle": "C–H 1.57 Å", "log10_prefactor": 13.7}, {"step": "CH3N(C)CH2CH2NCH2* → CH3N(C)CH2CH2NCH* + H*", "rev-vdW-DF2": [-0.04, 0.53, 8.8, 9.6, 10.1], "r²SCAN+rVV10": [-0.16, 0.47, 9.3, 10.0, 10.5], "optB88-vdW": [0.04, 0.6, 8.0, 8.9, 9.5], "RPBE": [0.03, 0.63, 7.7, 8.7, 9.4], "bonds_at_the_saddle": "C–H 1.60 Å", "log10_prefactor": 14.2}, {"step": "CH3N(C)CH2CH2NCH* → CH3N(C)CH2CH2N* + CH*", "rev-vdW-DF2": [-0.28, 0.99, 3.1, 4.9, 6.1], "r²SCAN+rVV10": [-0.3, 1.0, 2.9, 4.7, 6.0], "optB88-vdW": [-0.37, 0.97, 3.2, 5.0, 6.2], "RPBE": [-0.26, 1.04, 2.5, 4.4, 5.7], "bonds_at_the_saddle": "N–C 1.88 Å", "log10_prefactor": 13.5}, {"step": "CH3N(C)CH2CH2N* → CH3NCH2CH2N* + C*", "rev-vdW-DF2": [0.14, 1.17, 0.7, 2.8, 4.3], "r²SCAN+rVV10": [0.02, 1.23, 0.0, 2.2, 3.8], "optB88-vdW": [0.05, 1.05, 1.9, 3.8, 5.1], "RPBE": [0.38, 1.3, -0.6, 1.7, 3.3], "bonds_at_the_saddle": "C–N 2.09 Å", "log10_prefactor": 13.1}, {"step": "Al(CH3CH(CH2)CH3)* + Cl* → Al(CH3CH(CH2)CH3)Cl*", "times": "2", "note": "Its lowest proposed path had no saddle. Any further barrier is the height of a pose on that path over the lowest one.", "rev-vdW-DF2": [-0.43, 0.0, 13.0, 13.1, 13.1], "r²SCAN+rVV10": [-0.33, 0.02, 13.0, 13.1, 13.1], "optB88-vdW": [-0.49, 0.0, 13.0, 13.1, 13.1], "RPBE": [-0.43, 0.04, 12.8, 13.0, 13.1], "log10_prefactor": 13.1}, {"step": "Al(CH3CH(CH2)CH3)Cl* → AlCl* + CH3CH(CH2)CH3*", "times": "2", "rev-vdW-DF2": [0.6, 0.72, 4.9, 6.2, 7.1], "r²SCAN+rVV10": [0.51, 0.65, 5.7, 6.8, 7.6], "optB88-vdW": [0.66, 0.75, 4.5, 5.8, 6.8], "RPBE": [0.66, 0.96, 2.4, 4.1, 5.3], "bonds_at_the_saddle": "Al–C 3.08 Å", "log10_prefactor": 12.5}, {"step": "CH3CH(CH2)CH3* → CH3C(CH2)CH3* + H*", "times": "2", "rev-vdW-DF2": [-0.07, 0.66, 7.2, 8.3, 9.0], "r²SCAN+rVV10": [-0.09, 0.73, 6.5, 7.6, 8.5], "optB88-vdW": [-0.07, 0.66, 7.2, 8.2, 8.9], "RPBE": [-0.14, 0.74, 6.3, 7.5, 8.3], "bonds_at_the_saddle": "C–H 1.66 Å", "log10_prefactor": 14.0}, {"step": "CH3NCH2CH2N* → CH2NCH2CH2N* + H*", "rev-vdW-DF2": [0.28, 1.12, 3.0, 4.9, 6.2], "r²SCAN+rVV10": [0.18, 1.17, 2.5, 4.5, 5.8], "optB88-vdW": [0.32, 1.17, 2.5, 4.4, 5.8], "RPBE": [0.44, 1.12, 3.0, 4.8, 6.2], "bonds_at_the_saddle": "C–H 1.79 Å", "log10_prefactor": 14.7}, {"step": "CH2NCH2CH2N* → CHNCH2CH2N* + H*", "rev-vdW-DF2": [-0.02, 0.82, 6.0, 7.3, 8.3], "r²SCAN+rVV10": [-0.14, 0.81, 6.1, 7.4, 8.3], "optB88-vdW": [0.05, 0.86, 5.6, 7.0, 8.0], "RPBE": [0.04, 0.82, 6.0, 7.3, 8.2], "bonds_at_the_saddle": "C–H 1.44 Å", "log10_prefactor": 14.5}, {"step": "CHNCH2CH2N* → NCH2CH2N* + CH*", "rev-vdW-DF2": [-0.17, 1.04, 2.9, 4.8, 6.1], "r²SCAN+rVV10": [1.04, 2.9, 4.8, 6.1], "optB88-vdW": [-0.2, 1.08, 2.5, 4.4, 5.8], "RPBE": [-0.17, 1.1, 2.3, 4.3, 5.6], "bonds_at_the_saddle": "C–N 1.88 Å", "log10_prefactor": 13.9}, {"step": "CH3C(CH2)CH3* → CH3C(CH2)CH3(g)", "times": "2", "rev-vdW-DF2": [0.49, 0.49, 11.0, 11.7, 12.2], "r²SCAN+rVV10": [0.55, 0.55, 10.4, 11.2, 11.8], "optB88-vdW": [0.57, 0.57, 10.2, 11.1, 11.7], "RPBE": [-0.18, 0.0, 13.0, 13.1, 13.1], "log10_prefactor": 16.1}, {"step": "NCH2CH2N* → NCH2CHN* + H*", "rev-vdW-DF2": [0.36, 0.92, 4.9, 6.3, 7.3], "r²SCAN+rVV10": [0.26, 0.89, 5.2, 6.6, 7.6], "optB88-vdW": [0.43, 0.98, 4.2, 5.7, 6.9], "RPBE": [0.51, 1.06, 3.4, 5.1, 6.3], "bonds_at_the_saddle": "C–H 1.63 Å", "log10_prefactor": 14.4}, {"step": "NCH2CHN* → NCHCHN* + H*", "rev-vdW-DF2": [-0.08, 0.92, 4.7, 6.2, 7.3], "r²SCAN+rVV10": [-0.12, 0.88, 5.1, 6.6, 7.6], "optB88-vdW": [-0.06, 1.01, 3.8, 5.5, 6.6], "RPBE": [-0.1, 1.02, 3.7, 5.4, 6.5], "bonds_at_the_saddle": "C–H 1.54 Å", "log10_prefactor": 14.3}, {"step": "AlCl* → AlCl(g)", "times": "2", "rev-vdW-DF2": [2.33, 2.33, -8.3, -4.1, -1.2], "r²SCAN+rVV10": [2.87, 2.87, -14.1, -8.9, -5.3], "optB88-vdW": [2.26, 2.26, -7.5, -3.5, -0.7], "RPBE": [2.01, 2.01, -4.9, -1.3, 1.1], "log10_prefactor": 16.4}, {"step": "C2* + CH* → CHCC*", "times": "2", "rev-vdW-DF2": [-0.08, 1.25, -0.4, 1.9, 3.5], "r²SCAN+rVV10": [-0.04, 1.3, -1.0, 1.4, 3.1], "optB88-vdW": [-0.02, 1.33, -1.3, 1.1, 2.9], "RPBE": [-0.15, 1.19, 0.2, 2.4, 4.0], "bonds_at_the_saddle": "C–C 1.95 Å", "log10_prefactor": 12.8}, {"step": "CH* + C* → CHC*", "rev-vdW-DF2": [-0.31, 1.16, 0.8, 2.9, 4.4], "r²SCAN+rVV10": [-0.29, 1.27, -0.4, 2.0, 3.7], "optB88-vdW": [-0.31, 1.13, 1.1, 3.2, 4.7], "RPBE": [-0.33, 1.18, 0.6, 2.8, 4.3], "bonds_at_the_saddle": "C–C 2.28 Å", "log10_prefactor": 13.1}, {"step": "CHC* + H* → C2H2*", "rev-vdW-DF2": [-0.48, 0.95, 3.0, 4.8, 6.0], "r²SCAN+rVV10": [-0.38, 1.12, 1.2, 3.3, 4.8], "optB88-vdW": [-0.51, 0.96, 2.9, 4.7, 6.0], "RPBE": [-0.63, 0.92, 3.3, 5.0, 6.2], "bonds_at_the_saddle": "C–H 1.53 Å", "log10_prefactor": 13.1}, {"step": "C2H2* → C2H2(g)", "rev-vdW-DF2": [2.15, 2.15, -5.3, -1.4, 1.3], "r²SCAN+rVV10": [2.46, 2.46, -8.5, -4.1, -1.0], "optB88-vdW": [2.06, 2.06, -4.3, -0.6, 2.0], "RPBE": [1.46, 1.46, 2.0, 4.6, 6.5], "log10_prefactor": 17.5}, {"step": "2 H* → H2*", "times": "6", "note": "Its top is the highest of several saddles.", "rev-vdW-DF2": [0.57, 0.78, 5.4, 6.9, 7.9], "r²SCAN+rVV10": [0.86, 0.87, 4.4, 6.1, 7.3], "optB88-vdW": [0.44, 0.78, 5.5, 7.0, 8.0], "RPBE": [0.36, 0.74, 5.8, 7.3, 8.3], "bonds_at_the_saddle": "H–H 1.26 Å", "log10_prefactor": 13.8}, {"step": "H2* → H2(g)", "times": "6", "rev-vdW-DF2": [0.04, 0.04, 11.8, 11.7, 11.6], "r²SCAN+rVV10": [0.04, 0.04, 11.8, 11.7, 11.6], "optB88-vdW": [0.05, 0.05, 11.6, 11.6, 11.5], "RPBE": [-0.01, 0.0, 12.3, 12.1, 11.9], "log10_prefactor": 12.0}, {"step": "Ni* → Ni(s)", "reaction_energy_eV": {"rev-vdW-DF2": -0.96, "r²SCAN+rVV10": -1.2, "optB88-vdW": -0.92, "RPBE": -0.87}}, {"step": "1/3 Ni(s) + Al* → 1/3 NiAl3(s)", "times": "3", "reaction_energy_eV": {"rev-vdW-DF2": -0.74, "r²SCAN+rVV10": -0.82, "optB88-vdW": -0.7, "RPBE": -0.86}}]}, {"dose": "Al(CH3CH(CH2)CH3)3", "sum": "5 Al(CH3CH(CH2)CH3)3(g) + NCHCHN* + 2 CHCC* → 2 Al(CH3CH(CH2)CH3)* + 3 Al* + 9 CH3C(CH2)CH3(g) + 6 CH3CCH(g) + 2 HCN(g) + 23/2 H2(g) + 2 C2*", "steps": [{"step": "Al(CH3CH(CH2)CH3)3(g) → Al(CH3CH(CH2)CH3)3*", "times": "5", "rev-vdW-DF2": [-1.25, 0.0, 4.8, 4.7, 4.7], "r²SCAN+rVV10": [-1.38, 0.0, 4.8, 4.7, 4.7], "optB88-vdW": [-1.36, 0.0, 4.8, 4.7, 4.7], "RPBE": [0.62, 0.62, -8.0, -6.7, -5.7]}, {"step": "Al(CH3CH(CH2)CH3)3* → Al(CH3CH(CH2)CH3)2* + CH3CH(CH2)CH3*", "times": "5", "rev-vdW-DF2": [-0.3, 0.08, 11.7, 11.8, 11.9], "r²SCAN+rVV10": [-0.39, 0.05, 12.0, 12.1, 12.1], "optB88-vdW": [-0.25, 0.13, 11.2, 11.4, 11.5], "RPBE": [-0.35, 0.24, 10.0, 10.4, 10.7], "bonds_at_the_saddle": "Al–C 2.82 Å", "log10_prefactor": 12.5}, {"step": "Al(CH3CH(CH2)CH3)2* → Al(CH3CH(CH2)CH3)* + CH3CH(CH2)CH3*", "times": "5", "rev-vdW-DF2": [0.37, 0.48, 6.7, 7.6, 8.2], "r²SCAN+rVV10": [0.24, 0.39, 7.7, 8.4, 8.9], "optB88-vdW": [0.46, 0.54, 6.1, 7.1, 7.8], "RPBE": [0.24, 0.57, 5.9, 6.9, 7.6], "bonds_at_the_saddle": "Al–C 3.13 Å", "log10_prefactor": 11.8}, {"step": "Al(CH3CH(CH2)CH3)* → Al* + CH3CH(CH2)CH3*", "times": "3", "rev-vdW-DF2": [1.25, 1.49, -3.2, -0.5, 1.3], "r²SCAN+rVV10": [1.39, 1.65, -4.9, -2.0, 0.1], "optB88-vdW": [1.27, 1.51, -3.4, -0.7, 1.2], "RPBE": [1.66, 1.9, -7.5, -4.1, -1.7], "bonds_at_the_saddle": "Al–C 3.27 Å", "log10_prefactor": 12.6}, {"step": "CH3CH(CH2)CH3* → CH3C(CH2)CH3* + H*", "times": "9", "values": "as above"}, {"step": "CH3CH(CH2)CH3* → CH3CH(CH)CH3* + H*", "times": "4", "rev-vdW-DF2": [0.29, 0.74, 6.2, 7.4, 8.2], "r²SCAN+rVV10": [0.16, 0.68, 6.9, 8.0, 8.7], "optB88-vdW": [0.38, 0.83, 5.2, 6.6, 7.5], "RPBE": [0.46, 0.9, 4.5, 6.0, 7.0], "bonds_at_the_saddle": "C–H 1.82 Å", "log10_prefactor": 13.9}, {"step": "CH3CH(CH)CH3* → CH3CH(C)CH3* + H*", "times": "4", "rev-vdW-DF2": [-0.33, 0.32, 10.7, 11.2, 11.5], "r²SCAN+rVV10": [-0.41, 0.3, 10.9, 11.4, 11.7], "optB88-vdW": [-0.29, 0.38, 10.1, 10.7, 11.1], "RPBE": [-0.24, 0.4, 9.8, 10.4, 10.9], "bonds_at_the_saddle": "C–H 1.59 Å", "log10_prefactor": 14.0}, {"step": "CH3C(CH2)CH3* → CH3C(CH2)CH3(g)", "times": "9", "values": "as above"}, {"step": "CH3CH(C)CH3* → CH3C(C)CH3* + H*", "times": "4", "rev-vdW-DF2": [0.14, 0.77, 6.4, 7.6, 8.5], "r²SCAN+rVV10": [0.04, 0.7, 7.1, 8.2, 9.0], "optB88-vdW": [0.21, 0.85, 5.5, 6.9, 7.9], "RPBE": [0.18, 0.9, 5.0, 6.4, 7.5], "bonds_at_the_saddle": "C–H 1.68 Å", "log10_prefactor": 14.4}, {"step": "CH3C(C)CH3* → CH3C(C)CH2* + H*", "times": "4", "rev-vdW-DF2": [0.42, 1.14, 0.4, 2.3, 3.6], "r²SCAN+rVV10": [0.26, 1.11, 0.7, 2.6, 3.9], "optB88-vdW": [0.53, 1.23, -0.6, 1.5, 2.9], "RPBE": [0.68, 1.32, -1.5, 0.7, 2.3], "bonds_at_the_saddle": "C–H 1.53 Å", "log10_prefactor": 12.3}, {"step": "CH3C(C)CH2* → CH3C(C)CH* + H*", "times": "4", "rev-vdW-DF2": [0.19, 1.07, 3.0, 4.7, 6.0], "r²SCAN+rVV10": [0.13, 1.08, 2.8, 4.6, 5.9], "optB88-vdW": [0.19, 1.07, 3.0, 4.7, 6.0], "RPBE": [0.34, 1.23, 1.2, 3.3, 4.7], "bonds_at_the_saddle": "C–H 1.79 Å", "log10_prefactor": 14.1}, {"step": "CH3C(C)CH* → CH3CC* + CH*", "times": "3", "rev-vdW-DF2": [0.16, 1.16, 1.6, 3.6, 5.1], "r²SCAN+rVV10": [0.08, 1.13, 1.9, 3.9, 5.3], "optB88-vdW": [0.16, 1.17, 1.4, 3.5, 4.9], "RPBE": [0.2, 1.21, 1.0, 3.2, 4.7], "bonds_at_the_saddle": "C–C 2.27 Å", "log10_prefactor": 13.8}, {"step": "CH3C(C)CH* → CH3CCH* + C*", "rev-vdW-DF2": [0.04, 1.0, 2.9, 4.7, 5.9], "r²SCAN+rVV10": [-0.11, 0.91, 3.9, 5.5, 6.7], "optB88-vdW": [0.05, 1.06, 2.2, 4.2, 5.5], "RPBE": [0.11, 1.07, 2.2, 4.1, 5.5], "bonds_at_the_saddle": "C–C 2.03 Å", "log10_prefactor": 13.5}, {"step": "NCHCHN* → CHCHN* + N*", "rev-vdW-DF2": [0.5, 1.79, -5.6, -2.4, -0.1], "r²SCAN+rVV10": [0.3, 1.8, -5.7, -2.4, -0.2], "optB88-vdW": [0.57, 1.82, -5.9, -2.7, -0.3], "RPBE": [0.69, 1.95, -7.3, -3.8, -1.3], "bonds_at_the_saddle": "N–C 2.13 Å", "log10_prefactor": 13.3}, {"step": "CHCHN* → CCHN* + H*", "rev-vdW-DF2": [0.5, 1.0, 3.6, 5.3, 6.5], "r²SCAN+rVV10": [0.45, 1.01, 3.6, 5.2, 6.4], "optB88-vdW": [0.54, 1.05, 3.1, 4.9, 6.1], "RPBE": [0.6, 1.1, 2.6, 4.4, 5.7], "bonds_at_the_saddle": "C–H 1.71 Å", "log10_prefactor": 14.1}, {"step": "CCHN* → CHC* + N*", "rev-vdW-DF2": [-0.05, 1.32, 0.1, 2.5, 4.2], "r²SCAN+rVV10": [1.31, 0.2, 2.6, 4.2], "optB88-vdW": [-0.09, 1.3, 0.4, 2.7, 4.4], "RPBE": [0.09, 1.33, 0.0, 2.4, 4.1], "bonds_at_the_saddle": "C–N 1.97 Å", "log10_prefactor": 14.1}, {"step": "CH* + N* → HCN*", "times": "2", "rev-vdW-DF2": [0.12, 1.43, -2.3, 0.4, 2.3], "r²SCAN+rVV10": [0.14, 1.59, -4.0, -1.0, 1.0], "optB88-vdW": [0.18, 1.44, -2.4, 0.3, 2.2], "RPBE": [0.03, 1.35, -1.4, 1.1, 2.8], "bonds_at_the_saddle": "C–N 1.97 Å", "log10_prefactor": 12.9}, {"step": "HCN* → HCN(g)", "times": "2", "rev-vdW-DF2": [1.23, 1.23, 4.2, 6.4, 7.9], "r²SCAN+rVV10": [1.52, 1.52, 1.1, 3.8, 5.7], "optB88-vdW": [1.16, 1.16, 4.9, 7.0, 8.4], "RPBE": [0.42, 0.42, 12.9, 13.1, 13.1], "log10_prefactor": 17.2}, {"step": "CH* + C* → CHC*", "values": "as above"}, {"step": "CHC* → C2* + H*", "times": "2", "rev-vdW-DF2": [0.31, 1.29, 0.7, 2.9, 4.4], "r²SCAN+rVV10": [1.29, 0.6, 2.8, 4.4], "optB88-vdW": [0.3, 1.3, 0.5, 2.7, 4.3], "RPBE": [0.36, 1.33, 0.2, 2.5, 4.1], "bonds_at_the_saddle": "C–H 1.44 Å", "log10_prefactor": 14.2}, {"step": "CHCC* + H* → CH2CC*", "times": "2", "rev-vdW-DF2": [-0.43, 0.85, 4.0, 5.6, 6.7], "r²SCAN+rVV10": [-0.28, 0.98, 2.6, 4.4, 5.7], "optB88-vdW": [-0.49, 0.81, 4.4, 5.9, 7.0], "RPBE": [-0.54, 0.83, 4.2, 5.8, 6.9], "bonds_at_the_saddle": "C–H 1.65 Å", "log10_prefactor": 13.1}, {"step": "CH2CC* + H* → CH3CC*", "times": "2", "rev-vdW-DF2": [-0.53, 0.79, 4.4, 5.9, 6.9], "r²SCAN+rVV10": [-0.42, 0.88, 3.4, 5.0, 6.2], "optB88-vdW": [-0.6, 0.79, 4.4, 5.9, 6.9], "RPBE": [-0.67, 0.85, 3.7, 5.3, 6.4], "bonds_at_the_saddle": "C–H 1.55 Å", "log10_prefactor": 12.8}, {"step": "CH3CC* + H* → CH3CCH*", "times": "5", "rev-vdW-DF2": [-0.39, 0.94, 3.6, 5.4, 6.7], "r²SCAN+rVV10": [-0.33, 0.98, 3.2, 5.1, 6.4], "optB88-vdW": [-0.42, 1.0, 3.0, 4.9, 6.2], "RPBE": [-0.5, 0.85, 4.6, 6.2, 7.3], "bonds_at_the_saddle": "C–H 1.58 Å", "log10_prefactor": 13.7}, {"step": "CH3CCH* → CH3CCH(g)", "times": "6", "rev-vdW-DF2": [2.01, 2.01, -3.4, 0.2, 2.7], "r²SCAN+rVV10": [2.29, 2.29, -6.5, -2.4, 0.5], "optB88-vdW": [1.94, 1.94, -2.7, 0.8, 3.2], "RPBE": [1.13, 1.13, 5.8, 7.8, 9.2], "log10_prefactor": 17.8}, {"step": "2 H* → H2*", "times": "23/2", "values": "as above"}, {"step": "H2* → H2(g)", "times": "23/2", "values": "as above"}]}]}, "competing_reactions": {"fastest_steps_of_each_reactant_and_ligand": {"Ni(tmeda)Cl2*": [{"step": "Ni(tmeda)Cl2* + Al* → Ni(tmeda)Cl* + AlCl*", "rev-vdW-DF2": [-2.05, 0.13, 11.3, 11.5, 11.7], "r²SCAN+rVV10": [-1.9, 0.27, 9.8, 10.3, 10.7], "optB88-vdW": [-1.98, 0.1, 11.5, 11.7, 11.9], "RPBE": [-1.99, 0.02, 12.5, 12.5, 12.5], "bonds_at_the_saddle": "Ni–Cl 2.33 Å, Cl–Al 2.71 Å", "log10_prefactor": 12.7}, {"step": "Ni(tmeda)Cl2* → Ni(tmeda)Cl* + Cl*", "values": "as above"}, {"step": "Al(CH3CH(CH2)CH3)3* + Ni(tmeda)Cl2* → Al(CH3CH(CH2)CH3)3Cl* + Ni(tmeda)Cl*", "note": "Its top isn't a converged saddle, but is held where a learned potential's was.", "rev-vdW-DF2": [-0.91, 0.1, 10.5, 10.7, 10.8], "r²SCAN+rVV10": [-0.49, 0.61, 5.2, 6.3, 7.0], "optB88-vdW": [-0.98, 0.0, 12.0, 11.9, 11.8], "RPBE": [-0.63, 1.06, 0.4, 2.3, 3.6], "log10_prefactor": 11.6}, {"step": "Ni(tmeda)Cl2* → Ni(tmeda)Cl2(g)", "rev-vdW-DF2": [1.61, 1.61, 0.1, 2.9, 4.9], "r²SCAN+rVV10": [1.44, 1.44, 1.9, 4.4, 6.2], "optB88-vdW": [1.77, 1.77, -1.5, 1.6, 3.8], "RPBE": [0.08, 0.08, 13.0, 13.1, 13.1], "log10_prefactor": 17.1}], "Al(CH3CH(CH2)CH3)3*": [{"step": "Al(CH3CH(CH2)CH3)3* → Al(CH3CH(CH2)CH3)2* + CH3CH(CH2)CH3*", "values": "as above"}, {"step": "Al(CH3CH(CH2)CH3)3* + Ni(tmeda)Cl2* → Al(CH3CH(CH2)CH3)3Cl* + Ni(tmeda)Cl*", "values": "as above"}, {"step": "Al(CH3CH(CH2)CH3)3* → Al(CH3CH(CH2)CH3)3(g)", "rev-vdW-DF2": [1.25, 1.25, 5.8, 8.0, 9.6], "r²SCAN+rVV10": [1.38, 1.38, 4.4, 6.9, 8.6], "optB88-vdW": [1.36, 1.36, 4.6, 7.0, 8.7], "RPBE": [-0.62, 0.0, 13.0, 13.1, 13.1], "log10_prefactor": 19.0}], "tmeda*": [{"step": "tmeda* → tmeda(g)", "rev-vdW-DF2": [1.45, 1.45, 4.5, 7.0, 8.7], "r²SCAN+rVV10": [1.57, 1.57, 3.3, 5.9, 7.8], "optB88-vdW": [1.57, 1.57, 3.2, 5.9, 7.7], "RPBE": [-0.15, 0.0, 13.0, 13.1, 13.1], "log10_prefactor": 19.7}, {"step": "tmeda* → CH3N(CH3)CH2CHN(CH3)CH3* + H*", "rev-vdW-DF2": [0.24, 1.18, 2.1, 4.1, 5.5], "r²SCAN+rVV10": [0.08, 1.14, 2.6, 4.5, 5.8], "optB88-vdW": [0.34, 1.29, 0.9, 3.1, 4.6], "RPBE": [0.49, 1.33, 0.5, 2.7, 4.3], "bonds_at_the_saddle": "C–H 1.50 Å", "log10_prefactor": 14.4}, {"step": "tmeda* → CH3N(CH2)CH2CH2N(CH3)CH3* + H*", "rev-vdW-DF2": [0.41, 1.27, 0.7, 2.9, 4.4], "r²SCAN+rVV10": [0.26, 1.21, 1.4, 3.4, 4.8], "optB88-vdW": [0.51, 1.39, -0.5, 1.8, 3.5], "RPBE": [0.63, 1.46, -1.2, 1.2, 3.0], "bonds_at_the_saddle": "C–H 1.54 Å", "log10_prefactor": 14.0}], "CH3CH(CH2)CH3*": [{"step": "CH3CH(CH2)CH3* → CH3C(CH2)CH3* + H*", "values": "as above"}, {"step": "CH3CH(CH2)CH3* → CH3CH(CH)CH3* + H*", "values": "as above"}]}, "the_precursor_alone": {"about": "One dose and purge of the precursor on the clean face at 400 °C, in rev-vdW-DF2's simulation.", "gases_given_off_less_taken_up_per_nm2": {"H2(g)": 13, "Ni(tmeda)Cl2(g)": -8.5, "HCl(g)": 7.1, "tmeda(g)": 5.5, "C2H2(g)": 4.2, "AlCl3(g)": 3.2, "HCN(g)": 0.035}, "left_on_each_nm2": {"NCHCHN*": 2.8, "C2*": 1.8, "Ni*": 1.6, "Cl*": 0.36, "N*": 0.31}, "one_of_its_routes": "Ni(tmeda)Cl2(g) → Ni* + 5/6 tmeda(g) + 1/6 NCHCHN* + 1/6 C2H2(g) + 2 HCl(g) + 1/6 C2*", "steps": [{"step": "Ni(tmeda)Cl2(g) → Ni(tmeda)Cl2*", "values": "as above"}, {"step": "Ni(tmeda)Cl2* → Ni(tmeda)Cl* + Cl*", "values": "as above"}, {"step": "Ni(tmeda)Cl* → Ni(tmeda)* + Cl*", "times": "1/6", "values": "as above"}, {"step": "Ni(tmeda)Cl* → NiCl* + tmeda*", "times": "5/6", "rev-vdW-DF2": [0.26, 0.62, 7.2, 8.3, 9.1], "r²SCAN+rVV10": [0.41, 0.79, 5.4, 6.8, 7.8], "optB88-vdW": [0.24, 0.56, 7.8, 8.8, 9.5], "RPBE": [0.32, 0.53, 8.1, 9.1, 9.7], "bonds_at_the_saddle": "Ni–N 2.96 Å", "log10_prefactor": 13.7}, {"step": "Ni(tmeda)* → Ni(CH3N(CH2)CH2CH2N(CH3)CH3)* + H*", "times": "1/6", "values": "as above"}, {"step": "Ni(CH3N(CH2)CH2CH2N(CH3)CH3)* → Ni* + CH3N(CH2)CH2CH2N(CH3)CH3*", "times": "1/6", "values": "as above"}, {"step": "CH3N(CH2)CH2CH2N(CH3)CH3* → CH3N(CH)CH2CH2N(CH3)CH3* + H*", "times": "1/6", "values": "as above"}, {"step": "tmeda* → tmeda(g)", "times": "5/6", "values": "as above"}, {"step": "CH3N(CH)CH2CH2N(CH3)CH3* → CH3N(C)CH2CH2N(CH3)CH3* + H*", "times": "1/6", "values": "as above"}, {"step": "CH3N(C)CH2CH2N(CH3)CH3* → CH3N(C)CH2CH2N(CH2)CH3* + H*", "times": "1/6", "values": "as above"}, {"step": "CH3N(C)CH2CH2N(CH2)CH3* → CH3N(C)CH2CH2N(CH)CH3* + H*", "times": "1/6", "values": "as above"}, {"step": "CH3N(C)CH2CH2N(CH)CH3* → CH3N(C)CH2CH2NCH3* + CH*", "times": "1/6", "values": "as above"}, {"step": "CH3N(C)CH2CH2NCH3* → CH3N(C)CH2CH2NCH2* + H*", "times": "1/6", "values": "as above"}, {"step": "CH3N(C)CH2CH2NCH2* → CH3N(C)CH2CH2NCH* + H*", "times": "1/6", "values": "as above"}, {"step": "CH3N(C)CH2CH2NCH* → CH3N(C)CH2CH2N* + CH*", "times": "1/6", "values": "as above"}, {"step": "CH3N(C)CH2CH2N* → CH3NCH2CH2N* + C*", "times": "1/6", "values": "as above"}, {"step": "CH3NCH2CH2N* → CH2NCH2CH2N* + H*", "times": "1/6", "values": "as above"}, {"step": "CH2NCH2CH2N* → CHNCH2CH2N* + H*", "times": "1/6", "values": "as above"}, {"step": "CHNCH2CH2N* → NCH2CH2N* + CH*", "times": "1/6", "values": "as above"}, {"step": "NCH2CH2N* → NCH2CHN* + H*", "times": "1/6", "values": "as above"}, {"step": "NCH2CHN* → NCHCHN* + H*", "times": "1/6", "values": "as above"}, {"step": "NiCl* → Ni* + Cl*", "times": "5/6", "rev-vdW-DF2": [0.4, 0.44, 8.0, 8.8, 9.4], "r²SCAN+rVV10": [0.41, 0.49, 7.5, 8.4, 9.0], "optB88-vdW": [0.42, 0.44, 8.0, 8.8, 9.4], "RPBE": [0.51, 0.51, 7.4, 8.3, 9.0], "bonds_at_the_saddle": "Ni–Cl 3.06 Å", "log10_prefactor": 12.7}, {"step": "2 CH* → C2H2*", "times": "1/6", "rev-vdW-DF2": [-0.52, 0.97, 2.6, 4.4, 5.7], "r²SCAN+rVV10": [-0.52, 1.05, 1.7, 3.7, 5.1], "optB88-vdW": [-0.5, 0.96, 2.7, 4.5, 5.8], "RPBE": [-0.55, 0.98, 2.5, 4.3, 5.6], "bonds_at_the_saddle": "C–C 2.20 Å", "log10_prefactor": 13.0}, {"step": "C2H2* → C2H2(g)", "times": "1/6", "values": "as above"}, {"step": "CH* + C* → CHC*", "times": "1/6", "values": "as above"}, {"step": "CHC* → C2* + H*", "times": "1/6", "values": "as above"}, {"step": "Cl* + H* → HCl*", "times": "2", "rev-vdW-DF2": [1.12, 1.27, 1.0, 3.3, 4.9], "r²SCAN+rVV10": [1.4, 1.53, -1.8, 1.0, 3.0], "optB88-vdW": [1.07, 1.26, 1.1, 3.4, 5.0], "RPBE": [0.75, 1.06, 3.2, 5.1, 6.5], "bonds_at_the_saddle": "Cl–H 1.49 Å", "log10_prefactor": 14.4}, {"step": "HCl* → HCl(g)", "times": "2", "rev-vdW-DF2": [11.6, 11.9, 12.1], "r²SCAN+rVV10": [0.24, 0.24, 11.6, 11.9, 12.1], "optB88-vdW": [0.27, 0.27, 11.2, 11.6, 11.9], "RPBE": [0.0, 0.0, 13.0, 13.1, 13.1], "log10_prefactor": 14.0}]}, "by_thermodynamics": {"about": "Each reactant's most favourable overall reaction by itself or with the film, whatever its rate, among the calculated solids and this network's gases, by rev-vdW-DF2's free energy at 300 °C.", "Ni(tmeda)Cl2": {"reaction": "49/6 NiAl(s) + Ni(tmeda)Cl2(g) → 11/6 Ni5Al3(s) + 2/3 AlCl3(s) + 2 AlN(s) + 2 C(s) + 4 CH4(g)", "electronic energy, and free energy at 200, 300 and 400 °C with each gas at 1 bar, in eV": {"rev-vdW-DF2": [-8.1, -10.18, -10.52, -10.87], "r²SCAN+rVV10": [-7.66, -9.73, -10.08, -10.42], "optB88-vdW": [-8.83, -10.91, -11.26, -11.6], "RPBE": [-7.1, -9.17, -9.52, -9.86]}, "agreement": "The functionals agree on the sign at 300 °C, where they differ by up to 1.74 eV, or 17% of its mean size."}, "Al(CH3CH(CH2)CH3)3": {"reaction": "2 NiAl(s) + Al(CH3CH(CH2)CH3)3(g) → Ni2Al3(s) + 21/4 C(s) + 27/4 CH4(g)", "electronic energy, and free energy at 200, 300 and 400 °C with each gas at 1 bar, in eV": {"rev-vdW-DF2": [-3.13, -6.94, -7.64, -8.32], "r²SCAN+rVV10": [-3.15, -6.96, -7.66, -8.35], "optB88-vdW": [-3.13, -6.94, -7.64, -8.32], "RPBE": [-3.36, -7.17, -7.88, -8.56]}, "agreement": "The functionals agree on the sign at 300 °C, where they differ by up to 0.24 eV, or 3% of its mean size."}}, "decomposition_in_the_gas": {"method": "Single points in Gaussian bases in our DFT code, on PBE0-D3(BJ) structures, for the single steps that a search with the learned potential OrbMol-v2 found likeliest. Saddles have transition-state theory's rates, and bonds that break without one a ceiling, from rejoining at every collision. The rates are for 10 Pa of the vapour in 100 Pa of N2, and are forward ones alone, so less is lost where the products rejoin. Surfaces, chains and routes of several steps aren't counted, and can be far faster. Against 5 measured rates of silanes' and aluminium alkyls' eliminations at high pressure, the rates were off by a mean factor of 18.1 in ωB97M-V, 19.8 in PBE0-D3(BJ) and 86.0 in r²SCAN-D4. As free-energy barriers, in ωB97M-V, 8 differences between them of over 0.2 eV (0.68 on average) were 29% off, and 100% had the right sign. So ωB97M-V missed our pass mark (tenfold, with differences under 50% off and 85% right in sign). No transition metal's rate was checked, nor the slowing at low pressure. These rates aren't in the simulation.", "Ni(tmeda)Cl2": {"fastest_at_400_°C": "Ni(tmeda)Cl2 → NiCl2 + tmeda", "doubts": ["Some of these results are doubtful; see the notes after them."], "log10 of a ceiling on the calculated channels' forward rate per second at 200, 300 and 400 °C": {"ωB97M-V": [-6.5, -2.2, 0.9], "PBE0-D3(BJ)": [-5.7, -1.5, 1.4], "r²SCAN-D4": [-5.7, -1.4, 1.5], "ωB97M(2)": [-7.6, -3.0, 0.1], "CCSD(T)": [-9.4, -4.5, -1.1]}, "notes_on_the_results": {"doubts": ["ωB97M-V's energy of Ni(tmeda)Cl2 → NiCl2 + tmeda is 26 kJ/mol below CCSD(T)'s 269 (both electronic), so the main value is unsure."]}}, "Al(CH3CH(CH2)CH3)3": {"fastest_at_400_°C": "Al(CH3CH(CH2)CH3)3 → AlH(CH3CH(CH2)CH3)2 + CH3C(CH2)CH3", "doubts": ["Some of these results are doubtful; see the notes after them."], "log10 of the calculated channels' forward rate per second at 200, 300 and 400 °C": {"ωB97M-V": [1.4, 3.6, 5.1], "PBE0-D3(BJ)": [2.2, 4.3, 5.7], "r²SCAN-D4": [3.6, 5.4, 6.4], "ωB97M(2)": [1.1, 3.3, 4.9], "CCSD(T)": [1.1, 3.3, 4.9]}, "notes_on_the_results": {"doubts": ["This molecule is one of the check's. At 140 °C and high pressure, ωB97M-V's rate for single molecules is 280 times too fast."]}}}}, "simulated_growth": {"about": "Simulated every 25 °C. Growth is the metal's atoms a nm² in the last cycle, and counts from 0.15. It's unlimited, as in chemical vapour deposition, if it's over 30 or if a dose of the precursor by itself still deposits over a quarter as much after 200 to 1,900 s of it, on the shared steps, which lack any traps or routes that this cycle's add. That deposit may then still be changing, by tenfold or more. What one reactant deposits otherwise is named at about that share, and etching is a net loss of the metal. Such rates assume an endless supply of gas. Self-limited growth needn't be saturated, since the cycle may clear the residues that stop a reactant by itself. A window is where growth is self-limited, the metal's share of the deposit is within 9 at.% of the film's, the precursor doesn't go on depositing with its residues, and no foreign solid is named. One is named only if it's favoured at the end of every dose (in unlimited growth, of the precursor's), among the elements and the incomplete set of compounds, nearly all binary, that were calculated. The face also has to hold over one atom a nm² of each of its foreign elements, even if only in whole ligands, so a solid may be favoured within a window too. Of several, the one that gains most for each of its atoms is named, though another may be more stable. Where the cycles swing, and no solid passes that test in all of them, one that passes it in over half of them is named. Wherever growth passed those tests as self-limited, up to five cycles were also run with the precursor's dose 100 times as long, and likewise with that of any co-reactant with Al or Zn. The precursor's part of a deposit is its metal, and that co-reactant's is all the rest. Unless that part was then under 4.5 atoms a nm², or under 7.5 times the usual growth, whole runs followed with the dose 10 and 100 times as long, and one that swings gives its mean. A rise from one length to the next is steep if each usual dose's length adds over 0.15 atoms a nm², and over a quarter of the usual growth. Growth doesn't count as self-limited where that part passes 45 atoms a nm² (80 for the precursor on a metal, with a co-reactant of Si or B, or with one of Al or Zn where the precursor alone deposits under 0.15) with or after a steep rise, even if it then levels off. Where the hundredfold dose gave under 45, but over 13.5 and over 22.5 times the usual growth, a dose 1,000 times as long was run too, which counts only if its own rise is steep. All those runs start from the clean face, which a longer dose can poison sooner, so a rise can be missed. The amounts are given up to 400 °C, and not for the further runs. All four functionals put every checked deposition from a halide, a carbonyl or RuO4 too far uphill, by about half of its enthalpy's mean size, so a lack of growth, or etching, may be false even where they agree.", "doubt": "The precursor's carbon has no sink in the model's main runs, so any that stays shuts the face, and limits the growth by assumption. A lack of deposition by the precursor alone, or a window's upper end, is therefore no sign that it's stable. In the other limit, if its carbon can also become graphite with no barrier, which may be too easy, the precursor alone first goes on depositing at 425 °C in rev-vdW-DF2. Only bare C atoms and chains become graphite, so any other fragments can jam the face, and delay that by over 100 K. Each functional takes free Ni(tmeda)Cl2 at its own lowest spin, with 0 unpaired electrons in rev-vdW-DF2, but 2 in r²SCAN+rVV10 and 2 in RPBE. On the face they all began from rev-vdW-DF2's spin, so one that favours another may bind it too weakly, by up to several tenths of an eV. ", "rev-vdW-DF2": {"outcomes": {"50 to 225 °C": "no growth of NiAl, with solid C favoured", "250 to 275 °C": "no growth of NiAl, with solid C favoured; the co-reactant by itself, from the clean face, goes on depositing its own metal", "300 °C": "no growth of NiAl, with solid AlN favoured; the co-reactant by itself, from the clean face, goes on depositing its own metal", "325 to 375 °C": "the cycles deposit an excess of the co-reactant's metal, with solid AlN favoured; the co-reactant by itself, from the clean face, goes on depositing its own metal", "400 °C": "the cycles deposit an excess of the co-reactant's metal, off the film's composition, with solid AlN favoured; the co-reactant by itself, from the clean face, goes on depositing its own metal", "425 °C": "the cycles deposit an excess of the co-reactant's metal, off the film's composition, with solid C favoured; a dose converts or removes nearly all of the main solid within reach, so the amounts may depend on that assumed depth; the co-reactant by itself, from the clean face, goes on depositing its own metal", "450 to 650 °C": "the cycles deposit an excess of the co-reactant's metal, with solid C favoured; the co-reactant by itself, from the clean face, goes on depositing its own metal"}, "°C": [100, 150, 200, 250, 300, 350, 400], "Ni in a cycle": [0, 0, 0.015, 0, 0, 0.048], "Al in a cycle": [0, 0, 0.022, 0, 0.006, 62, 250], "Ni from the precursor alone, with no sink for its carbon": [0, 0, 0.018, 0, 0.011, 0, 0], "Ni from the precursor alone, if its residues can form solids, and its carbon graphite, with no barrier": [0, 0, 0.019, 0.007, 0.014, 0, 0.014], "atoms from Al(CH3CH(CH2)CH3)3 alone, in one dose after a long exposure of the clean face": [0, 0, 0.021, 0.57, 8.9, 72, 280], "still_changing_in_the_last_cycle": "50, 175 to 250 and 300 to 325 °C", "earlier_cycles_that_did_grow_where_the_last_doesn't,_if_ten_or_more": {"50 °C": 57, "75 °C": 17, "175 °C": 14}, "where_the_layer_swings_from_cycle_to_cycle_so_that_the_last_ones'_mean_is_given": "425 °C", "C left in broken ligands by its first dose": [0.74, 0.93, 1.0, 2.8, 5.7, 6.2, 9.1], "at_300_°C_where_the_cycles_give_no_growth": {"left_on_each_nm2": {"Al*": 13, "NCHCHN*": 5.2, "Al(CH3CH(CH2)CH3)*": 3.2, "CHCC*": 0.17}, "most_limiting_step": "The face is still slowly filling with C, of which the doses remove less than they bring."}}, "r²SCAN+rVV10": {"outcomes": {"50 to 425 °C": "no growth of NiAl, with solid C favoured", "450 to 475 °C": "no growth of NiAl, with solid AlN favoured", "500 to 575 °C": "no growth of NiAl, with solid C favoured", "600 to 625 °C": "no growth of NiAl, with solid C favoured; the co-reactant by itself, from the clean face, goes on depositing its own metal", "650 °C": "the cycles deposit an excess of the co-reactant's metal, with solid C favoured; the co-reactant by itself, from the clean face, goes on depositing its own metal"}, "°C": [100, 150, 200, 250, 300, 350, 400], "Ni in a cycle": [0, 0, 0, 0, 0, 0, 0], "Al in a cycle": [0, 0, 0, 0.02, 0.0097, 0, 0.009], "Ni from the precursor alone, with no sink for its carbon": [0, 0, 0.0087, 0, 0, 0, 0], "Ni from the precursor alone, if its residues can form solids, and its carbon graphite, with no barrier": [0, 0, 0.013, 0, 0, 0.0097, 0.019], "still_changing_in_the_last_cycle": "275 to 325 and 475 to 500 °C", "C left in broken ligands by its first dose": [1.5, 3.6, 5.0, 5.9, 10, 11, 11], "at_400_°C_where_the_cycles_give_no_growth": {"left_on_each_nm2": {"Al(CH3CH(CH2)CH3)*": 3.2, "CHCC*": 2.6, "NCHCHN*": 2.0, "C2*": 0.7}, "most_limiting_step": "None was confirmed. Making Al(CH3CH(CH2)CH3)* → Al* + CH3CH(CH2)CH3* ten times faster both ways raises the growth a few cycles later from 1.8e-05 to 9.8e-05, the most of 35 tried that pile up no residue, but that gain fades. Over the last 20 of 200 more cycles the mean growth is 2.8e-07 with that haste, and 1.6e-07 without. No other step was followed so long."}}, "optB88-vdW": {"outcomes": {"50 to 75 °C": "self-limited growth, off the film's composition, with solid C favoured", "100 to 200 °C": "no growth of NiAl, with solid C favoured", "225 °C": "no growth of NiAl, with solid AlN favoured", "250 to 300 °C": "the cycles deposit an excess of the co-reactant's metal, with solid AlN favoured; the co-reactant by itself, from the clean face, goes on depositing its own metal", "325 to 400 °C": "no growth of NiAl, with solid AlN favoured; the co-reactant by itself, from the clean face, goes on depositing its own metal", "425 °C": "the cycles deposit an excess of the co-reactant's metal, with solid AlN favoured; the co-reactant by itself, from the clean face, goes on depositing its own metal", "450 °C": "growth, off the film's composition, with solid AlN favoured; the co-reactant by itself, from the clean face, goes on depositing its own metal", "475 to 500 °C": "the cycles deposit an excess of the co-reactant's metal, off the film's composition, with solid C favoured; a dose converts or removes nearly all of the main solid within reach, so the amounts may depend on that assumed depth; the co-reactant by itself, from the clean face, goes on depositing its own metal", "525 to 650 °C": "the cycles deposit an excess of the co-reactant's metal, with solid C favoured; the co-reactant by itself, from the clean face, goes on depositing its own metal"}, "°C": [100, 150, 200, 250, 300, 350, 400], "Ni in a cycle": [0, 0.0075, 0, 0.055, 0.042, 0, 0], "Al in a cycle": [0, 0, 0, 4.3, 11, 0, 0.088], "Ni from the precursor alone, with no sink for its carbon": [0, 0.0064, 0, 0, 0.0067, 0, 0], "Ni from the precursor alone, if its residues can form solids, and its carbon graphite, with no barrier": [0, 0.0064, 0, 0, 0.0069, 0, 0], "atoms from Al(CH3CH(CH2)CH3)3 alone, in one dose after a long exposure of the clean face": [0, 0, 0.017, 0.38, 6.2, 63, 380], "atoms a nm² in a cycle with longer doses of Ni(tmeda)Cl2": {"75 °C, where a longer dose's amounts are still changing": {"times as long": [1, 10, 100], "Ni": [1.1, 0.073, 0.039]}}, "still_changing_in_the_last_cycle": "50 to 100 and 175 to 350 °C", "earlier_cycles_that_did_grow_where_the_last_doesn't,_if_ten_or_more": {"100 °C": 63, "125 °C": 42, "150 °C": 41, "175 °C": 36, "200 °C": 41, "225 °C": 21, "325 °C": 30}, "where_the_layer_swings_from_cycle_to_cycle_so_that_the_last_ones'_mean_is_given": "425 to 475 °C", "C left in broken ligands by its first dose": [0.014, 0.027, 0.08, 0.88, 0.66, 0.8, 1.8]}, "RPBE": {"outcomes": {"50 to 275 °C": "no growth of NiAl", "300 to 650 °C": "no growth of NiAl, with solid C favoured"}, "°C": [100, 150, 200, 250, 300, 350, 400], "Ni in a cycle": [0, 0, 0, 0.01, 0.011, 0.013, 0.018], "Al in a cycle": [0, 0, 0, -0.0066, -0.0073, -0.0088, -0.012], "Ni from the precursor alone, with no sink for its carbon": [0, 0, 0, 0.011, 0.014, 0.011, 0.011], "Ni from the precursor alone, if its residues can form solids, and its carbon graphite, with no barrier": [0, 0, 0, 0.011, 0.018, 0.0097, 0.0099], "still_changing_in_the_last_cycle": "375 to 425 and 475 °C", "C left in broken ligands by its first dose": [0, 0, 0, 0, 0.037, 0.1], "at_400_°C_where_the_cycles_give_no_growth": {"left_on_each_nm2": {"C2*": 2.6, "Ni*": 0.33, "C*": 0.14}, "most_limiting_step": "None was found within a few cycles, but making CHC* + H* → C2H2* ten times faster both ways helps later. Over the last 20 of 200 more cycles the mean growth is 0.0055 with that haste, and 1.6e-08 without. No other step was followed so long."}}, "rev-vdW-DF2, if every adsorbate crowds every other": {"50 to 75 °C": "self-limited growth, off the film's composition, with solid C favoured", "100 °C": "no growth of NiAl, with solid C favoured", "125 to 150 °C": "no growth of NiAl", "175 °C": "no growth of NiAl, with solid C favoured", "200 to 225 °C": "self-limited growth, off the film's composition, with solid C favoured", "250 °C": "self-limited growth, with solid C favoured", "275 to 325 °C": "no growth of NiAl, with solid C favoured", "350 °C": "no growth of NiAl, with solid AlN favoured", "375 °C": "no growth of NiAl, with solid C favoured", "400 °C": "no growth of NiAl, with solid AlN favoured", "425 to 475 °C": "no growth of NiAl, with solid C favoured", "500 °C": "growth, off the film's composition, with solid C favoured; the deposit rises steeply with a longer dose of Ni(tmeda)Cl2, to several layers", "525 to 550 °C": "unlimited growth, off the film's composition, with solid C favoured", "575 °C": "unlimited growth, with solid C favoured; a dose converts or removes nearly all of the main solid within reach, so the amounts may depend on that assumed depth", "600 °C": "unlimited growth, off the film's composition, with solid C favoured", "625 to 650 °C": "unlimited growth, off the film's composition, with solid C favoured; the precursor by itself deposits more if its residues can form Ni3C (which is unstable to its elements at 300 °C, and so stands for an impure film)"}, "rev-vdW-DF2, if a metal atom can join or leave the film with one halogen, as at a kink": {"50 to 225 °C": "no growth of NiAl, with solid C favoured", "250 to 275 °C": "no growth of NiAl, with solid C favoured; the co-reactant by itself, from the clean face, goes on depositing its own metal", "300 °C": "no growth of NiAl, with solid AlN favoured; the co-reactant by itself, from the clean face, goes on depositing its own metal", "325 to 375 °C": "the cycles deposit an excess of the co-reactant's metal, with solid AlN favoured; the co-reactant by itself, from the clean face, goes on depositing its own metal", "400 °C": "the cycles deposit an excess of the co-reactant's metal, off the film's composition, with solid AlN favoured; the co-reactant by itself, from the clean face, goes on depositing its own metal", "425 °C": "the cycles deposit an excess of the co-reactant's metal, off the film's composition, with solid C favoured; a dose converts or removes nearly all of the main solid within reach, so the amounts may depend on that assumed depth; the co-reactant by itself, from the clean face, goes on depositing its own metal", "450 to 650 °C": "the cycles deposit an excess of the co-reactant's metal, with solid C favoured; the co-reactant by itself, from the clean face, goes on depositing its own metal"}}, "one_simulated_cycle": {"about": "Cycle 100 of rev-vdW-DF2's simulation at 400 °C, on each nm². Only the largest amounts are given.", "doses": [{"dose": "Ni(tmeda)Cl2", "gases_given_off_less_taken_up": {"H2(g)": 1.2, "CH3C(CH2)CH3(g)": 0.42, "AlCl(g)": 0.28, "C2H2(g)": 0.13, "CH3CCH(g)": 0.082, "HCN(g)": 0.012}, "left_after_its_purge": {"Al*": 13, "C2*": 2.6, "Al(CH3CH(CH2)CH3)*": 2.6, "CHCC*": 1.1, "NCHCHN*": 0.94, "AlCl*": 0.17}, "change_in_solids": {"Al(s)": -0.63, "NiAl3(s)": 0.18}}, {"dose": "Al(CH3CH(CH2)CH3)3", "gases_given_off_less_taken_up": {"CH3C(CH2)CH3(g)": 670, "H2(g)": 520, "Al(CH3CH(CH2)CH3)3(g)": -250, "CH3CCH(g)": 100, "C2H2(g)": 36, "HCN(g)": 0.43, "Al(CH3CH(CH2)CH3)2Cl(g)": 0.17}, "left_after_its_purge": {"Al*": 13, "C2*": 3.2, "Al(CH3CH(CH2)CH3)*": 3.1, "NCHCHN*": 0.72, "CHCC*": 0.57}, "change_in_solids": {"Al(s)": 250}}]}, "simulated_window_up_to_400_°C": {"rev-vdW-DF2": "none", "r²SCAN+rVV10": "none", "optB88-vdW": "none", "RPBE": "none", "agreement": "No functional has one.", "rev-vdW-DF2, if every adsorbate crowds every other": "none", "rev-vdW-DF2, if the steps whose tops weren't found have no barrier": "none", "rev-vdW-DF2, if a metal atom can join or leave the film with one halogen, as at a kink": "none", "self-limited growth, without the window's other conditions": {"rev-vdW-DF2": "none", "r²SCAN+rVV10": "none", "optB88-vdW": "50 to 75 °C", "RPBE": "none"}}}